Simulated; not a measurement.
{"formula": "Mg3Rh2Ga7", "space_group": "C2/c", "property": "relaxed structure and formation energy", "method": {"name": "r²SCAN", "program": "dft", "known_error": "On alloys and other crystals with few anions or none in our tests, it missed measured formation enthalpies by 0.05 eV per atom and volumes by 1.5% on average. Its competing phases and elements may have used any of our builds. Put on one zero, their energies agreed within 0.13 meV per atom in nine of ten, but about one magnetic run in fifty ended in another state."}, "notes": ["A learned potential took the relaxation's first steps, and DFT finished it. No distortion of lower symmetry was looked for, except any that an order of spins or orbitals brings, so the crystal may be unstable against one.", "The hull is built from a list of measured and predicted phases of these elements, in the same method. Most of those were relaxed by a learned potential and then loosely by DFT, which in a few left the potential's cell as it was.", "In our tests the cohesive energies of 22 transition metals missed by 0.4 eV per atom on average, and a compound carries its elements' errors in proportion.", "The states at the Fermi level are averaged over about 0.1 eV.", "A label such as Mg1 counts that element's sites, in the structure's order.", "The formation energy is relative to hcp Mg, fcc Rh and α-Ga.", "Our list of phases has no other structure of this formula, so none was compared."], "values": {"formation_energy_eV_per_atom": -0.428, "energy_above_hull_meV_per_atom": 0, "cohesive_energy_eV_per_atom": 3.42, "band_gap_eV": 0.0, "states_at_fermi_level_per_eV_per_atom": 0.3, "unenhanced_sommerfeld_coefficient_mJ_per_K2_per_mol_of_atoms": 0.7, "density_g_per_cm3": 6.14, "volume_Å3_per_atom": 17.29, "magnetic_order": "none", "dimensions_of_bonding": 3, "is_polar": false, "nearest_neighbours_Å": {"Rh–Ga": 2.45, "Mg–Rh": 2.67}, "neighbours": {"Mg1": "2 Rh at 2.70 Å, 9 Ga at 2.89 to 3.43 Å and 4 Mg (2 at 3.38 and 2 at 3.48 Å)", "Mg2": "2 Rh at 2.67 and 2.72 Å, 9 Ga at 2.88 to 3.35 Å and 3 Mg (1 at 3.38, 1 at 3.48 and 1 at 3.55 Å)", "Rh": "6 Ga at 2.45 to 2.63 Å, 3 Mg (1 at 2.67, 1 at 2.70 and 1 at 2.72 Å) and 1 Rh at 2.89 Å", "Ga1": "2 Rh at 2.45 Å (156° apart), 6 Ga (2 at 2.79, 2 at 2.81 and 2 at 2.94 Å) and 3 Mg (2 at 3.35 and 1 at 3.43 Å)", "Ga2": "2 Rh at 2.55 and 2.57 Å, 6 Ga at 2.67 to 3.21 Å and 4 Mg at 2.96 to 3.19 Å", "Ga3": "2 Rh at 2.54 and 2.63 Å, 5 Ga at 2.60 to 3.02 Å and 4 Mg (1 at 2.88, 2 at 3.03 and 1 at 3.27 Å)", "Ga4": "1 Rh at 2.50 Å, 5 Ga (4 at 2.54 to 2.79 and 1 at 3.21 Å) and 4 Mg at 2.89 to 2.97 Å"}, "lowest_mixture_of_other_formulas": [{"formula": "MgRhGa2", "space_group": "P2_1/c", "share_of_atoms": 0.638, "formation_energy_eV_per_atom": -0.572, "structure_is_by_analogy": true}, {"formula": "Mg2Ga5", "space_group": "I4/mmm", "share_of_atoms": 0.317, "formation_energy_eV_per_atom": -0.137, "structure_is_from": "the Materials Project"}, {"formula": "Rh4Ga21", "space_group": "Cmce", "share_of_atoms": 0.045, "formation_energy_eV_per_atom": -0.308, "structure_is_from": "the Materials Project"}], "energy_above_that_mixture_meV_per_atom": -5}, "structure": {"cell": {"a": 9.19, "b": 9.449, "c": 9.573, "beta": 93.3}, "sites": [["Mg", "4e", 0, 0.1407, 0.25], ["Mg", "8f", 0.1877, 0.4455, 0.3054], ["Rh", "8f", 0.2453, 0.2759, 0.8511], ["Ga", "4e", 0, 0.7774, 0.25], ["Ga", "8f", 0.059, 0.3714, 0.0173], ["Ga", "8f", 0.122, 0.0612, 0.9731], ["Ga", "8f", 0.2208, 0.3359, 0.5964]], "relaxed_in": "r²SCAN", "before_relaxation": {"source": "a guess, made by putting other elements into another crystal's structure, and relaxing or resizing it with learned potentials", "space_group": "C2/c", "cell": {"a": 9.173, "b": 9.509, "c": 9.571, "beta": 93.1}, "sites": [["Mg", "4e", 0, 0.1484, 0.25], ["Mg", "8f", 0.1955, 0.4459, 0.3047], ["Rh", "8f", 0.2439, 0.2769, 0.8515], ["Ga", "4e", 0, 0.7714, 0.25], ["Ga", "8f", 0.061, 0.375, 0.0193], ["Ga", "8f", 0.121, 0.0621, 0.9706], ["Ga", "8f", 0.2221, 0.337, 0.5947]]}}, "notes_on_the_results": {"notes": ["The relaxed crystal is itself among the listed phases, one built by analogy with a form of Mg₃Co₂Ga₇.", "No lower state came from starting with parallel or opposed spins."]}, "run_times": {"relaxation_and_ground_state": ["The learned potential PET-MAD, first guess at the structure, which DFT may not use (24 atoms): 12 s on 4 vCPUs (Intel Xeon).", "r²SCAN single point, 10 runs: from 7 s (24 atoms, 96 k-points, light settings) to 36 s (24 atoms, 96 k-points, spin-polarised, light settings) on 16 vCPUs, summing to 3.9 min.", "r²SCAN relaxation (24 atoms, 96 k-points, 6 steps): 26 s on 16 vCPUs (AMD EPYC).", "r²SCAN single point with band energies (24 atoms, 108 k-points, bands at 161 k-points): 36 s on 16 vCPUs (AMD EPYC).", "Together these used 80 vCPU-minutes."]}}